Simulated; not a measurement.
{"formula": "CrCo2Ni", "space_group": "P4/mmm", "property": "Bader charges", "method": {"name": "r²SCAN, with Bader's analysis of the density", "program": "our DFT code", "known_error": "In our tests on over 100 crystals, our DFT code's and VASP's mean charges of an element differed by 0.01 e in the median, and by about 0.3 e at most, in perchlorates, where our DFT code's match a calculation with all the electrons."}, "notes": ["A Bader charge is not an oxidation state: in a salt it's usually smaller, and in an alloy it also counts how the atoms share the space.", "Our own script averages the atoms' charges, and gives any maximum of the density on a bond between two like atoms of a non-metal or metalloid to those atoms.", "Electrons between the atoms, as in an electride, count as an atom's unless the density has a maximum there.", "The remaining notes are on the crystal's structure and ground state.", "r²SCAN puts the magnetic metals Cr, Fe and Co too low in energy beside many of their compounds, so one that has been made can seem unstable, most of all where that element is among its competing phases.", "r²SCAN can give a metal moments that are too large, or that the real one lacks, and can choose the wrong order."], "structure": {"cell": {"a": 3.497, "c": 3.632}, "sites": [["Cr", "1a", 0, 0, 0], ["Co", "2e", 0, 0.5, 0.5], ["Ni", "1c", 0.5, 0.5, 0]], "relaxed_in": "r²SCAN", "starting_structure": "a calculated one from the Alexandria database"}, "values": {"mean_charges_e": {"Cr": 0.79, "Co": -0.18, "Ni": -0.44}, "mean_basin_volumes_Å3": {"Cr": 9.8, "Co": 11.4, "Ni": 11.8}}, "ground_state": {"method": "r²SCAN", "program": "our DFT code", "energy_above_hull_meV_per_atom": 131, "magnetic_order": "ferrimagnetic"}, "run_times": {"this_property": ["Our DFT code, r²SCAN single point with Bader charges (4 atoms, 4,608 k-points, spin-polarised): 3.8 min on 4 vCPUs (Intel Xeon)."]}}